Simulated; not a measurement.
{"series": "A molecule breaks one of a surface atom's bonds (the etchant: H₂O; the proton's relay: none; the atom's end groups: I; the atom's bonds to the solid: 3; the kind of bond: an end group's)", "what_changes": "the surface and its site", "about": "These values are gathered from the members' own records, and the series may have further members that aren't given here. A pair of members is compared in the methods that have both. The methods disagree on it if two put it in opposite orders, each by more than any stated margin, and it's otherwise too close to tell if one is within that margin. Signs are counted likewise. A percentage is null where the mean size is within the margin. Agreement between methods doesn't show that they're right.", "quantities": [{"quantity": "the barrier from the lowest earlier minimum on the surface to the saddle, in eV", "methods_and_checks": ["Plane-wave PAW DFT on slabs in VASP 6.6.1, with no zero-point terms. A learned potential proposed the structures, r²SCAN+rVV10 converged them, and any other method is a single point on those. Where 17 saddles from the same search were set against experiments, mostly for small molecules on silicon and metals, r²SCAN+rVV10's energy from the gas was off by 0.38 eV on average (70% of their mean size), and too low in 16. Against seven measured activation energies of eliminations from silanes, halodisilanes and germanes in the gas, r²SCAN+rVV10 with zero-point terms was off by 0.18 eV on average (8%), and missed our mark on the changes between like reactions (0.28 eV off, or about 100% of their mean size). On those molecules ωB97M-V (7%) and CCSD(T) (5%) met our marks. The highest step of one atom's removal didn't predict the measured activation energies of eight whole etches of Si and SiO₂, and missed our mark. Three of those, all by halogens or their atoms, had a stage for which no path to a stable product was found, and the other five were off by 0.8 eV on average (about 80%). These checks, and any counts of repeated searches, are from calculations in our DFT code, another code. The quickest 26 of 28 steps that were searched afresh in both codes had the same sort of outcome, though in one a search found only a part of the path. Their r²SCAN+rVV10 barriers and other energies differed by a mean 0.018 eV (under 2%), and by at most 0.05 eV but for two reaction energies (0.13 and 0.28 eV), whose searches probably found different products. The other 2 weren't compared. RPBE has no dispersion term, so can put a state that dispersion binds, as it does a large adsorbed molecule, far too high. The methods' agreement is therefore also counted without it. A value “on a cluster” is a hybrid's on the slab, corrected to the named method on a cluster that is cut from it, and so isn't independent of that hybrid's."], "members": [{"member": "Ge(100)-(2×1), with one I on each dimer atom; site 1; (*Ge)₂(*GeI)GeI; bond to I", "r²SCAN+rVV10": 1.1, "CCSD(T) on a cluster": 1.36, "HSE06-D3(BJ)": 1.23, "rev-vdW-DF2": 1.01, "RPBE": 0.93, "ωB97M-V on a cluster": 1.27}, {"member": "Si(100)-(2×1), with one I on each dimer atom; site 1; (*Si)₂(*SiI)SiI; bond to I", "note": "Its own record lists a doubt. Its layer is crowded, and the value includes that strain or its relief.", "r²SCAN+rVV10": 0.93, "CCSD(T) on a cluster": 1.17, "HSE06-D3(BJ)": 1.06, "rev-vdW-DF2": 0.86, "RPBE": 1.23, "ωB97M-V on a cluster": 1.06}], "agreement": {"margin": 0.03, "all methods but CCSD(T) on a cluster and RPBE and ωB97M-V on a cluster": {"on_each_member's_sign": {"agree": 2, "disagree": 0}, "on_each_pair's_order": {"agree": 1, "disagree": 0}}, "all methods": {"on_each_member's_sign": {"agree": 2, "disagree": 0}, "on_each_pair's_order": {"agree": 0, "disagree": 1}}, "HSE06-D3(BJ) against r²SCAN+rVV10": {"on_each_member's_sign": {"agree": 2, "disagree": 0}, "on_each_pair's_order": {"agree": 1, "disagree": 0}, "mean_difference": 0.13, "mean_absolute_difference_as_percent_of_the_mean_size": 12.8, "mean_absolute_difference_in_changes_between_members_as_percent_of_their_mean_size": 0.0}, "rev-vdW-DF2 against r²SCAN+rVV10": {"on_each_member's_sign": {"agree": 2, "disagree": 0}, "on_each_pair's_order": {"agree": 1, "disagree": 0}, "mean_difference": -0.08, "mean_absolute_difference_as_percent_of_the_mean_size": 7.9, "mean_absolute_difference_in_changes_between_members_as_percent_of_their_mean_size": 11.8}, "CCSD(T) on a cluster against r²SCAN+rVV10": {"on_each_member's_sign": {"agree": 2, "disagree": 0}, "on_each_pair's_order": {"agree": 1, "disagree": 0}, "mean_difference": 0.25, "mean_absolute_difference_as_percent_of_the_mean_size": 24.6, "mean_absolute_difference_in_changes_between_members_as_percent_of_their_mean_size": 11.8}, "RPBE against r²SCAN+rVV10": {"on_each_member's_sign": {"agree": 2, "disagree": 0}, "on_each_pair's_order": {"agree": 0, "disagree": 1}, "mean_difference": 0.065, "mean_absolute_difference_as_percent_of_the_mean_size": 23.2, "mean_absolute_difference_in_changes_between_members_as_percent_of_their_mean_size": 276.5}, "ωB97M-V on a cluster against r²SCAN+rVV10": {"on_each_member's_sign": {"agree": 2, "disagree": 0}, "on_each_pair's_order": {"agree": 1, "disagree": 0}, "mean_difference": 0.15, "mean_absolute_difference_as_percent_of_the_mean_size": 14.8, "mean_absolute_difference_in_changes_between_members_as_percent_of_their_mean_size": 23.5}}}, {"quantity": "the largest rise on the whole way from the reactants to the products, any desorption included, in eV", "methods_and_checks": ["Plane-wave PAW DFT on slabs in VASP 6.6.1, with no zero-point terms. A learned potential proposed the structures, r²SCAN+rVV10 converged them, and any other method is a single point on those. Where 17 saddles from the same search were set against experiments, mostly for small molecules on silicon and metals, r²SCAN+rVV10's energy from the gas was off by 0.38 eV on average (70% of their mean size), and too low in 16. Against seven measured activation energies of eliminations from silanes, halodisilanes and germanes in the gas, r²SCAN+rVV10 with zero-point terms was off by 0.18 eV on average (8%), and missed our mark on the changes between like reactions (0.28 eV off, or about 100% of their mean size). On those molecules ωB97M-V (7%) and CCSD(T) (5%) met our marks. The highest step of one atom's removal didn't predict the measured activation energies of eight whole etches of Si and SiO₂, and missed our mark. Three of those, all by halogens or their atoms, had a stage for which no path to a stable product was found, and the other five were off by 0.8 eV on average (about 80%). These checks, and any counts of repeated searches, are from calculations in our DFT code, another code. The quickest 26 of 28 steps that were searched afresh in both codes had the same sort of outcome, though in one a search found only a part of the path. Their r²SCAN+rVV10 barriers and other energies differed by a mean 0.018 eV (under 2%), and by at most 0.05 eV but for two reaction energies (0.13 and 0.28 eV), whose searches probably found different products. The other 2 weren't compared. RPBE has no dispersion term, so can put a state that dispersion binds, as it does a large adsorbed molecule, far too high. The methods' agreement is therefore also counted without it. A value “on a cluster” is a hybrid's on the slab, corrected to the named method on a cluster that is cut from it, and so isn't independent of that hybrid's."], "members": [{"member": "Ge(100)-(2×1), with one I on each dimer atom; site 1; (*Ge)₂(*GeI)GeI; bond to I", "r²SCAN+rVV10": 1.1, "CCSD(T) on a cluster": 1.36, "HSE06-D3(BJ)": 1.24, "rev-vdW-DF2": 1.03, "RPBE": 1.27, "ωB97M-V on a cluster": 1.27}, {"member": "Si(100)-(2×1), with one I on each dimer atom; site 1; (*Si)₂(*SiI)SiI; bond to I", "note": "Its own record lists a doubt. Its layer is crowded, and the value includes that strain or its relief.", "r²SCAN+rVV10": 0.93, "CCSD(T) on a cluster": 1.17, "HSE06-D3(BJ)": 1.06, "rev-vdW-DF2": 0.86, "RPBE": 1.28, "ωB97M-V on a cluster": 1.06}], "agreement": {"margin": 0.03, "all methods but CCSD(T) on a cluster and RPBE and ωB97M-V on a cluster": {"on_each_member's_sign": {"agree": 2, "disagree": 0}, "on_each_pair's_order": {"agree": 1, "disagree": 0}}, "all methods": {"on_each_member's_sign": {"agree": 2, "disagree": 0}, "on_each_pair's_order": {"agree": 0, "disagree": 0, "too_close_to_tell": 1}}, "HSE06-D3(BJ) against r²SCAN+rVV10": {"on_each_member's_sign": {"agree": 2, "disagree": 0}, "on_each_pair's_order": {"agree": 1, "disagree": 0}, "mean_difference": 0.135, "mean_absolute_difference_as_percent_of_the_mean_size": 13.3, "mean_absolute_difference_in_changes_between_members_as_percent_of_their_mean_size": 5.9}, "rev-vdW-DF2 against r²SCAN+rVV10": {"on_each_member's_sign": {"agree": 2, "disagree": 0}, "on_each_pair's_order": {"agree": 1, "disagree": 0}, "mean_difference": -0.07, "mean_absolute_difference_as_percent_of_the_mean_size": 6.9, "mean_absolute_difference_in_changes_between_members_as_percent_of_their_mean_size": 0.0}, "CCSD(T) on a cluster against r²SCAN+rVV10": {"on_each_member's_sign": {"agree": 2, "disagree": 0}, "on_each_pair's_order": {"agree": 1, "disagree": 0}, "mean_difference": 0.25, "mean_absolute_difference_as_percent_of_the_mean_size": 24.6, "mean_absolute_difference_in_changes_between_members_as_percent_of_their_mean_size": 11.8}, "RPBE against r²SCAN+rVV10": {"on_each_member's_sign": {"agree": 2, "disagree": 0}, "on_each_pair's_order": {"agree": 0, "disagree": 0, "too_close_to_tell": 1}, "mean_difference": 0.26, "mean_absolute_difference_as_percent_of_the_mean_size": 25.6, "mean_absolute_difference_in_changes_between_members_as_percent_of_their_mean_size": 105.9}, "ωB97M-V on a cluster against r²SCAN+rVV10": {"on_each_member's_sign": {"agree": 2, "disagree": 0}, "on_each_pair's_order": {"agree": 1, "disagree": 0}, "mean_difference": 0.15, "mean_absolute_difference_as_percent_of_the_mean_size": 14.8, "mean_absolute_difference_in_changes_between_members_as_percent_of_their_mean_size": 23.5}}}, {"quantity": "the saddle's energy from the gas, in eV", "methods_and_checks": ["Plane-wave PAW DFT on slabs in VASP 6.6.1, with no zero-point terms. A learned potential proposed the structures, r²SCAN+rVV10 converged them, and any other method is a single point on those. Where 17 saddles from the same search were set against experiments, mostly for small molecules on silicon and metals, r²SCAN+rVV10's energy from the gas was off by 0.38 eV on average (70% of their mean size), and too low in 16. Against seven measured activation energies of eliminations from silanes, halodisilanes and germanes in the gas, r²SCAN+rVV10 with zero-point terms was off by 0.18 eV on average (8%), and missed our mark on the changes between like reactions (0.28 eV off, or about 100% of their mean size). On those molecules ωB97M-V (7%) and CCSD(T) (5%) met our marks. The highest step of one atom's removal didn't predict the measured activation energies of eight whole etches of Si and SiO₂, and missed our mark. Three of those, all by halogens or their atoms, had a stage for which no path to a stable product was found, and the other five were off by 0.8 eV on average (about 80%). These checks, and any counts of repeated searches, are from calculations in our DFT code, another code. The quickest 26 of 28 steps that were searched afresh in both codes had the same sort of outcome, though in one a search found only a part of the path. Their r²SCAN+rVV10 barriers and other energies differed by a mean 0.018 eV (under 2%), and by at most 0.05 eV but for two reaction energies (0.13 and 0.28 eV), whose searches probably found different products. The other 2 weren't compared. RPBE has no dispersion term, so can put a state that dispersion binds, as it does a large adsorbed molecule, far too high. The methods' agreement is therefore also counted without it. A value “on a cluster” is a hybrid's on the slab, corrected to the named method on a cluster that is cut from it, and so isn't independent of that hybrid's."], "members": [{"member": "Ge(100)-(2×1), with one I on each dimer atom; site 1; (*Ge)₂(*GeI)GeI; bond to I", "r²SCAN+rVV10": 0.78, "CCSD(T) on a cluster": 1.11, "HSE06-D3(BJ)": 0.93, "rev-vdW-DF2": 0.75, "RPBE": 1.27, "ωB97M-V on a cluster": 0.96}, {"member": "Si(100)-(2×1), with one I on each dimer atom; site 1; (*Si)₂(*SiI)SiI; bond to I", "note": "Its own record lists a doubt. Its layer is crowded, and the value includes that strain or its relief.", "r²SCAN+rVV10": 0.73, "CCSD(T) on a cluster": 1.01, "HSE06-D3(BJ)": 0.88, "rev-vdW-DF2": 0.7, "RPBE": 1.28, "ωB97M-V on a cluster": 0.9}], "agreement": {"margin": 0.03, "all methods but CCSD(T) on a cluster and RPBE and ωB97M-V on a cluster": {"on_each_member's_sign": {"agree": 2, "disagree": 0}, "on_each_pair's_order": {"agree": 1, "disagree": 0}}, "all methods": {"on_each_member's_sign": {"agree": 2, "disagree": 0}, "on_each_pair's_order": {"agree": 0, "disagree": 0, "too_close_to_tell": 1}}, "HSE06-D3(BJ) against r²SCAN+rVV10": {"on_each_member's_sign": {"agree": 2, "disagree": 0}, "on_each_pair's_order": {"agree": 1, "disagree": 0}, "mean_difference": 0.15, "mean_absolute_difference_as_percent_of_the_mean_size": 19.9, "mean_absolute_difference_in_changes_between_members_as_percent_of_their_mean_size": 0.0}, "rev-vdW-DF2 against r²SCAN+rVV10": {"on_each_member's_sign": {"agree": 2, "disagree": 0}, "on_each_pair's_order": {"agree": 1, "disagree": 0}, "mean_difference": -0.03, "mean_absolute_difference_as_percent_of_the_mean_size": 4.0, "mean_absolute_difference_in_changes_between_members_as_percent_of_their_mean_size": 0.0}, "CCSD(T) on a cluster against r²SCAN+rVV10": {"on_each_member's_sign": {"agree": 2, "disagree": 0}, "on_each_pair's_order": {"agree": 1, "disagree": 0}, "mean_difference": 0.305, "mean_absolute_difference_as_percent_of_the_mean_size": 40.4, "mean_absolute_difference_in_changes_between_members_as_percent_of_their_mean_size": 100.0}, "RPBE against r²SCAN+rVV10": {"on_each_member's_sign": {"agree": 2, "disagree": 0}, "on_each_pair's_order": {"agree": 0, "disagree": 0, "too_close_to_tell": 1}, "mean_difference": 0.52, "mean_absolute_difference_as_percent_of_the_mean_size": 68.9, "mean_absolute_difference_in_changes_between_members_as_percent_of_their_mean_size": 120.0}, "ωB97M-V on a cluster against r²SCAN+rVV10": {"on_each_member's_sign": {"agree": 2, "disagree": 0}, "on_each_pair's_order": {"agree": 1, "disagree": 0}, "mean_difference": 0.175, "mean_absolute_difference_as_percent_of_the_mean_size": 23.2, "mean_absolute_difference_in_changes_between_members_as_percent_of_their_mean_size": 20.0}}}, {"quantity": "the adsorption energy, in eV", "methods_and_checks": ["Plane-wave PAW DFT on slabs in VASP 6.6.1, with no zero-point terms. A learned potential proposed the structures, r²SCAN+rVV10 converged them, and any other method is a single point on those. Where 17 saddles from the same search were set against experiments, mostly for small molecules on silicon and metals, r²SCAN+rVV10's energy from the gas was off by 0.38 eV on average (70% of their mean size), and too low in 16. Against seven measured activation energies of eliminations from silanes, halodisilanes and germanes in the gas, r²SCAN+rVV10 with zero-point terms was off by 0.18 eV on average (8%), and missed our mark on the changes between like reactions (0.28 eV off, or about 100% of their mean size). On those molecules ωB97M-V (7%) and CCSD(T) (5%) met our marks. The highest step of one atom's removal didn't predict the measured activation energies of eight whole etches of Si and SiO₂, and missed our mark. Three of those, all by halogens or their atoms, had a stage for which no path to a stable product was found, and the other five were off by 0.8 eV on average (about 80%). These checks, and any counts of repeated searches, are from calculations in our DFT code, another code. The quickest 26 of 28 steps that were searched afresh in both codes had the same sort of outcome, though in one a search found only a part of the path. Their r²SCAN+rVV10 barriers and other energies differed by a mean 0.018 eV (under 2%), and by at most 0.05 eV but for two reaction energies (0.13 and 0.28 eV), whose searches probably found different products. The other 2 weren't compared. RPBE has no dispersion term, so can put a state that dispersion binds, as it does a large adsorbed molecule, far too high. The methods' agreement is therefore also counted without it. A value “on a cluster” is a hybrid's on the slab, corrected to the named method on a cluster that is cut from it, and so isn't independent of that hybrid's."], "members": [{"member": "Ge(100)-(2×1), with one I on each dimer atom; site 1; (*Ge)₂(*GeI)GeI; bond to I", "r²SCAN+rVV10": -0.32, "CCSD(T) on a cluster": -0.25, "HSE06-D3(BJ)": -0.3, "rev-vdW-DF2": -0.26, "RPBE": 0.34, "ωB97M-V on a cluster": -0.31}, {"member": "Si(100)-(2×1), with one I on each dimer atom; site 1; (*Si)₂(*SiI)SiI; bond to I", "note": "Its own record lists a doubt. Its layer is crowded, and the value includes that strain or its relief.", "r²SCAN+rVV10": -0.2, "CCSD(T) on a cluster": -0.16, "HSE06-D3(BJ)": -0.17, "rev-vdW-DF2": -0.16, "RPBE": 0.05, "ωB97M-V on a cluster": -0.16}], "agreement": {"margin": 0.03, "all methods but CCSD(T) on a cluster and RPBE and ωB97M-V on a cluster": {"on_each_member's_sign": {"agree": 2, "disagree": 0}, "on_each_pair's_order": {"agree": 1, "disagree": 0}}, "all methods": {"on_each_member's_sign": {"agree": 0, "disagree": 2}, "on_each_pair's_order": {"agree": 0, "disagree": 1}}, "HSE06-D3(BJ) against r²SCAN+rVV10": {"on_each_member's_sign": {"agree": 2, "disagree": 0}, "on_each_pair's_order": {"agree": 1, "disagree": 0}, "mean_difference": 0.025, "mean_absolute_difference_as_percent_of_the_mean_size": 9.6, "mean_absolute_difference_in_changes_between_members_as_percent_of_their_mean_size": 8.3}, "rev-vdW-DF2 against r²SCAN+rVV10": {"on_each_member's_sign": {"agree": 2, "disagree": 0}, "on_each_pair's_order": {"agree": 1, "disagree": 0}, "mean_difference": 0.05, "mean_absolute_difference_as_percent_of_the_mean_size": 19.2, "mean_absolute_difference_in_changes_between_members_as_percent_of_their_mean_size": 16.7}, "CCSD(T) on a cluster against r²SCAN+rVV10": {"on_each_member's_sign": {"agree": 2, "disagree": 0}, "on_each_pair's_order": {"agree": 1, "disagree": 0}, "mean_difference": 0.055, "mean_absolute_difference_as_percent_of_the_mean_size": 21.2, "mean_absolute_difference_in_changes_between_members_as_percent_of_their_mean_size": 25.0}, "RPBE against r²SCAN+rVV10": {"on_each_member's_sign": {"agree": 0, "disagree": 2}, "on_each_pair's_order": {"agree": 0, "disagree": 1}, "mean_difference": 0.455, "mean_absolute_difference_as_percent_of_the_mean_size": 175.0, "mean_absolute_difference_in_changes_between_members_as_percent_of_their_mean_size": 341.7}, "ωB97M-V on a cluster against r²SCAN+rVV10": {"on_each_member's_sign": {"agree": 2, "disagree": 0}, "on_each_pair's_order": {"agree": 1, "disagree": 0}, "mean_difference": 0.025, "mean_absolute_difference_as_percent_of_the_mean_size": 9.6, "mean_absolute_difference_in_changes_between_members_as_percent_of_their_mean_size": 25.0}}}, {"quantity": "the reaction energy, in eV", "methods_and_checks": ["Plane-wave PAW DFT on slabs in VASP 6.6.1, with no zero-point terms. A learned potential proposed the structures, r²SCAN+rVV10 converged them, and any other method is a single point on those. Where 17 saddles from the same search were set against experiments, mostly for small molecules on silicon and metals, r²SCAN+rVV10's energy from the gas was off by 0.38 eV on average (70% of their mean size), and too low in 16. Against seven measured activation energies of eliminations from silanes, halodisilanes and germanes in the gas, r²SCAN+rVV10 with zero-point terms was off by 0.18 eV on average (8%), and missed our mark on the changes between like reactions (0.28 eV off, or about 100% of their mean size). On those molecules ωB97M-V (7%) and CCSD(T) (5%) met our marks. The highest step of one atom's removal didn't predict the measured activation energies of eight whole etches of Si and SiO₂, and missed our mark. Three of those, all by halogens or their atoms, had a stage for which no path to a stable product was found, and the other five were off by 0.8 eV on average (about 80%). These checks, and any counts of repeated searches, are from calculations in our DFT code, another code. The quickest 26 of 28 steps that were searched afresh in both codes had the same sort of outcome, though in one a search found only a part of the path. Their r²SCAN+rVV10 barriers and other energies differed by a mean 0.018 eV (under 2%), and by at most 0.05 eV but for two reaction energies (0.13 and 0.28 eV), whose searches probably found different products. The other 2 weren't compared. RPBE has no dispersion term, so can put a state that dispersion binds, as it does a large adsorbed molecule, far too high. The methods' agreement is therefore also counted without it. A value “on a cluster” is a hybrid's on the slab, corrected to the named method on a cluster that is cut from it, and so isn't independent of that hybrid's."], "members": [{"member": "Ge(100)-(2×1), with one I on each dimer atom; site 1; (*Ge)₂(*GeI)GeI; bond to I", "r²SCAN+rVV10": 0.67, "CCSD(T) on a cluster": 0.84, "HSE06-D3(BJ)": 0.94, "rev-vdW-DF2": 0.77, "RPBE": 0.33, "ωB97M-V on a cluster": 0.83}, {"member": "Si(100)-(2×1), with one I on each dimer atom; site 1; (*Si)₂(*SiI)SiI; bond to I", "note": "Its own record lists a doubt. Its layer is crowded, and the value includes that strain or its relief.", "r²SCAN+rVV10": -0.08, "CCSD(T) on a cluster": 0.11, "HSE06-D3(BJ)": 0.24, "rev-vdW-DF2": 0.05, "RPBE": -0.4, "ωB97M-V on a cluster": 0.11}], "agreement": {"margin": 0.03, "all methods but CCSD(T) on a cluster and RPBE and ωB97M-V on a cluster": {"on_each_member's_sign": {"agree": 1, "disagree": 1}, "on_each_pair's_order": {"agree": 1, "disagree": 0}}, "all methods": {"on_each_member's_sign": {"agree": 1, "disagree": 1}, "on_each_pair's_order": {"agree": 1, "disagree": 0}}, "HSE06-D3(BJ) against r²SCAN+rVV10": {"on_each_member's_sign": {"agree": 1, "disagree": 1}, "on_each_pair's_order": {"agree": 1, "disagree": 0}, "mean_difference": 0.295, "mean_absolute_difference_as_percent_of_the_mean_size": 78.7, "mean_absolute_difference_in_changes_between_members_as_percent_of_their_mean_size": 6.7}, "rev-vdW-DF2 against r²SCAN+rVV10": {"on_each_member's_sign": {"agree": 1, "disagree": 1}, "on_each_pair's_order": {"agree": 1, "disagree": 0}, "mean_difference": 0.115, "mean_absolute_difference_as_percent_of_the_mean_size": 30.7, "mean_absolute_difference_in_changes_between_members_as_percent_of_their_mean_size": 4.0}, "CCSD(T) on a cluster against r²SCAN+rVV10": {"on_each_member's_sign": {"agree": 1, "disagree": 1}, "on_each_pair's_order": {"agree": 1, "disagree": 0}, "mean_difference": 0.18, "mean_absolute_difference_as_percent_of_the_mean_size": 48.0, "mean_absolute_difference_in_changes_between_members_as_percent_of_their_mean_size": 2.7}, "RPBE against r²SCAN+rVV10": {"on_each_member's_sign": {"agree": 2, "disagree": 0}, "on_each_pair's_order": {"agree": 1, "disagree": 0}, "mean_difference": -0.33, "mean_absolute_difference_as_percent_of_the_mean_size": 88.0, "mean_absolute_difference_in_changes_between_members_as_percent_of_their_mean_size": 2.7}, "ωB97M-V on a cluster against r²SCAN+rVV10": {"on_each_member's_sign": {"agree": 1, "disagree": 1}, "on_each_pair's_order": {"agree": 1, "disagree": 0}, "mean_difference": 0.175, "mean_absolute_difference_as_percent_of_the_mean_size": 46.7, "mean_absolute_difference_in_changes_between_members_as_percent_of_their_mean_size": 4.0}}}]}